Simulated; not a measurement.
{"material": "Fddd TiGe₂(010) on P6₃/mmc Zr(0001)", "family": "joints between two conductors", "design": {"substrate": "Zr", "film": "TiGe2", "fit": 1}, "method": "One abrupt interface between two stoichiometric slabs in vacuum, at 0 K, with the film strained to the substrate. Indices are on the axes of each space group's standard setting. Each crystal was relaxed beforehand in r²SCAN+rVV10 in VASP. The learned potential PET-MAD ranked its faces and endings, and with D3 chose the arrangement, and but for magnetic metals and some other magnets set the film's thinning and inner displacements and each slab's far face, which DFT holds as they are. r²SCAN+rVV10 in our DFT code (PAW, 480 eV, dipole correction) relaxed up to 6 Å on each side of the interface, and the same atoms of each slab alone, for up to three pairs of endings. The values are those of the pair with the highest work of separation less the cost of its two cuts, which is the potential's less what the bare slabs gain in DFT.", "check_against_measurements": {"summary": "The works were compared with published values for 30 pairs. The 6 pairs of solid elements, whose values rest on estimated surface energies, were 0.27 J/m² off (root mean square), but the 24 of a metal on a carbide, nitride or boride, mostly measured as liquid drops and then raised by 28% (the median by which the solid metals' calculated surface energies exceed their liquids' measured surface tensions), were 1.3 J/m² too high on average, and their differences hardly beat predicting none (1.15 against 1.26 J/m²). The work functions of 41 faces, nearly all of elements, were 0.31 eV off, and 0.11 eV too low on average. Works between other compounds, and the distance, are unchecked. About a fifth of the library was added after this comparison: most of its magnets, ordered alloys and semimetals, every crystal of over 24 atoms, and those with Pr, Nd or a noble gas.", "properties": {"work of separation": {"bar": "missed, with an error in a change of 1.18 J/m², against a bar of 0.45 and 1.44 for predicting no change", "least_change_taken_as_resolved": "1.45 J/m²"}, "contact potential": {"bar": "missed, with an error in a change of 0.41 eV, against a bar of 0.30 and 0.82 for predicting no change", "least_change_taken_as_resolved": "0.45 eV"}}}, "warnings": ["Nothing tests how far the two crystals would react in time, or whether this interface could be grown. Other faces, endings or oxygen contents can give very different values."], "caution": "Some of these results are doubtful; see the notes after them.", "substrate": {"formula": "Zr", "space_group": "P6_3/mmc", "lattice_lengths_A": [3.236, 3.236, 5.14], "face": "(0001)", "cells_in_the_ending": 1, "outer_planes_before_relaxing": "Zr, Zr at 2.6 Å", "bare_work_function_eV": 4.39}, "film": {"formula": "TiGe2", "space_group": "Fddd", "lattice_lengths_A": [5.016, 8.589, 8.74], "face": "(010)", "cells_in_the_ending": 1, "outer_planes_before_relaxing": "Ge, Ti at 0.7 Å, Ge at 1.4 Å, Ge at 2.1 Å", "on_the_relaxed_bare_face": "each element's outermost atom lies at a depth of 0.0 Å for Ge and 0.8 Å for Ti", "note": "The lattice lengths are the unstrained crystal's, and the bare levels the strained film's.", "bare_work_function_eV": 4.73}, "fit": "3 cells of TiGe₂(010) on 7 of Zr(0001), with [30-1] along [5-4-10], in 63.5 Å² and 89 atoms; the film is strained by −1.4% and −2.0% in the plane and +1.1% along its normal", "values": {"work_of_separation_J_per_m2": 3.24, "shortest_distance_across_A": 2.65, "contact_potential_eV": 0.34}, "standard_errors": {}, "definitions": {"work_of_separation_J_per_m2": "The energy to part the interface into two relaxed slabs, with the film still strained.", "shortest_distance_across_A": "The shortest distance between an atom of the substrate and one of the film.", "contact_potential_eV": "The film's work function less the substrate's, on the bare faces that join."}, "search": ["the learned potential PET-MAD, with D3's dispersion, relaxed 32 placings, and has a work of separation of 3.54 J/m² for this one", "Zr ends, before relaxing and in one cell of its face, in Zr, Zr at 2.6 Å", "TiGe₂ ends, before relaxing and in one cell of its face, in Ge, Ti at 0.7 Å, Ge at 1.4 Å, Ge at 2.1 Å"], "other_endings": [], "bonding": "shortest distance across 2.65 Å (Ge–Zr, the film's atom first); contacts within 1.17 times their covalent radii and 0.7 Å of both atoms' shortest: Ge–Zr 22.0 per nm² at 2.65–3.19 Å, Ti–Zr 9.4 per nm² at 2.90–3.41 Å", "structure": {"cell_A": [[-1.618, 8.408, 0.0], [-6.473, -5.605, 0.0], [0.0, 0.0, 38.4]], "symbols": "Zr Zr Zr Zr Zr Zr Zr Zr Zr Zr Zr Zr Zr Zr Zr Zr Zr Zr Zr Zr Zr Zr Zr Zr Zr Zr Zr Zr Zr Zr Zr Zr Zr Zr Zr Ge Ti Ge Ge Ti Ge Ge Ti Ge Ge Ti Ge Ge Ti Ge Ge Ti Ge Ge Ti Ge Ge Ti Ge Ge Ti Ge Ge Ti Ge Ge Ti Ge Ge Ti Ge Ge Ti Ge Ge Ti Ge Ge Ti Ge Ge Ti Ge Ge Ti Ge Ge Ti Ge", "substrate_atoms": 35, "positions_from_the_learned_potential_A": [[-3.25, -1.87, 7.14], [-4.85, -0.94, 9.56], [-3.24, -1.87, 12.17], [-4.85, -1.02, 14.85], [-3.27, -1.88, 17.57], [-4.87, 0.93, 7.14], [-6.47, 1.87, 9.56], [-4.85, 0.93, 12.17], [-6.51, 1.87, 14.68], [-4.82, 0.98, 17.13], [-1.63, 0.93, 7.14], [-3.24, 1.87, 9.56], [-1.62, 0.93, 12.17], [-3.25, 1.89, 14.65], [-1.65, 1.0, 17.21], [-3.25, 3.74, 7.14], [-4.85, 4.67, 9.56], [-3.24, 3.74, 12.17], [-4.8, 4.72, 14.77], [-3.19, 3.74, 17.26], [-6.48, 3.74, 7.14], [-6.47, -3.74, 9.56], [-6.47, 3.74, 12.17], [-6.49, -3.7, 14.73], [-6.45, 3.74, 17.17], [-6.48, -1.87, 7.14], [-1.62, 4.67, 9.56], [-6.47, -1.87, 12.17], [-1.53, 4.64, 14.77], [-6.52, -1.98, 17.59], [-1.63, 6.54, 7.14], [-1.62, -0.94, 9.56], [-1.62, 6.54, 12.17], [-1.67, -0.95, 14.78], [-1.61, 6.55, 17.26], [-2.33, 5.16, 31.26], [-1.52, 0.96, 30.51], [-2.33, -1.38, 30.0], [-1.52, 7.5, 29.35], [-2.33, 5.16, 28.44], [-1.52, 0.96, 27.76], [-2.34, -1.37, 27.09], [-1.53, 7.5, 26.35], [-2.33, 5.16, 25.63], [-1.53, 0.96, 24.89], [-2.35, -1.37, 24.2], [-1.55, 7.48, 23.53], [-2.35, 5.11, 22.71], [-1.51, 0.94, 21.96], [-0.66, 3.36, 21.35], [-7.68, 1.92, 20.92], [-2.35, 5.21, 19.99], [-1.41, -0.64, 19.28], [-3.95, 0.49, 31.26], [-4.76, 4.69, 30.51], [-5.57, 2.36, 30.0], [-3.14, 2.83, 29.35], [-3.95, 0.49, 28.44], [-4.76, 4.7, 27.76], [-5.57, 2.36, 27.09], [-3.14, 2.83, 26.35], [-3.95, 0.49, 25.63], [-4.76, 4.69, 24.89], [-5.57, 2.36, 24.16], [-3.13, 2.81, 23.45], [-3.93, 0.47, 22.75], [-4.81, 4.72, 22.1], [-2.48, -1.43, 21.38], [-2.06, 2.52, 19.53], [-3.81, 0.51, 19.94], [-4.8, 4.19, 19.46], [-5.57, -4.18, 31.26], [-6.38, 0.02, 30.51], [-0.71, 3.29, 30.0], [-4.76, -1.85, 29.35], [-5.57, -4.18, 28.44], [-6.38, 0.03, 27.76], [-0.72, 3.3, 27.09], [-4.76, -1.85, 26.35], [-5.57, -4.18, 25.63], [-6.38, 0.02, 24.89], [-0.72, 3.29, 24.18], [-4.78, -1.86, 23.49], [-5.58, -4.19, 22.72], [-6.37, 0.05, 22.05], [-5.15, 2.34, 21.29], [-4.8, -1.86, 20.26], [-5.83, -4.18, 19.87], [-6.32, 0.29, 19.29]], "relaxed_positions_A": [[-3.25, -1.87, 7.14], [-4.85, -0.94, 9.56], [-3.24, -1.87, 12.17], [-4.84, -1.01, 14.89], [-3.27, -1.87, 17.57], [-4.87, 0.93, 7.14], [-6.47, 1.87, 9.56], [-4.85, 0.93, 12.17], [-6.51, 1.9, 14.69], [-4.83, 1.02, 17.15], [-1.63, 0.93, 7.14], [-3.24, 1.87, 9.56], [-1.62, 0.93, 12.17], [-3.26, 1.92, 14.65], [-1.62, 0.99, 17.14], [-3.25, 3.74, 7.14], [-4.85, 4.67, 9.56], [-3.24, 3.74, 12.17], [-4.79, 4.73, 14.77], [-3.18, 3.76, 17.24], [-6.48, 3.74, 7.14], [-6.47, -3.74, 9.56], [-6.47, 3.74, 12.17], [-6.47, -3.68, 14.73], [-6.43, 3.72, 17.17], [-6.48, -1.87, 7.14], [-1.62, 4.67, 9.56], [-6.47, -1.87, 12.17], [-1.5, 4.65, 14.79], [-6.5, -1.97, 17.58], [-1.63, 6.54, 7.14], [-1.62, -0.94, 9.56], [-1.62, 6.54, 12.17], [-1.68, -0.97, 14.79], [-1.59, 6.54, 17.25], [-2.34, 5.13, 31.29], [-1.54, 0.93, 30.54], [-2.34, -1.41, 30.03], [-1.53, 7.47, 29.38], [-2.35, 5.13, 28.46], [-1.54, 0.93, 27.79], [-2.35, -1.4, 27.11], [-1.54, 7.47, 26.38], [-2.35, 5.13, 25.66], [-1.54, 0.93, 24.92], [-2.35, -1.41, 24.23], [-1.54, 7.46, 23.54], [-2.36, 5.1, 22.75], [-1.53, 0.92, 21.94], [-0.69, 3.33, 21.33], [-7.76, 1.86, 20.95], [-2.38, 5.17, 20.01], [-1.41, -0.59, 19.25], [-3.96, 0.46, 31.29], [-4.77, 4.66, 30.54], [-5.58, 2.33, 30.03], [-3.15, 2.8, 29.38], [-3.97, 0.46, 28.46], [-4.77, 4.67, 27.79], [-5.58, 2.33, 27.11], [-3.16, 2.8, 26.38], [-3.97, 0.46, 25.66], [-4.78, 4.66, 24.92], [-5.58, 2.34, 24.2], [-3.15, 2.8, 23.42], [-3.94, 0.46, 22.76], [-4.81, 4.7, 22.06], [-2.45, -1.45, 21.38], [-2.07, 2.47, 19.49], [-3.83, 0.5, 19.95], [-4.78, 4.14, 19.44], [-5.58, -4.21, 31.29], [-6.39, -0.01, 30.54], [-0.73, 3.26, 30.03], [-4.77, -1.88, 29.38], [-5.58, -4.21, 28.46], [-6.39, -0.0, 27.79], [-0.73, 3.27, 27.11], [-4.78, -1.88, 26.38], [-5.58, -4.21, 25.66], [-6.39, -0.01, 24.92], [-0.74, 3.26, 24.2], [-4.78, -1.88, 23.5], [-5.59, -4.2, 22.73], [-6.36, 0.0, 22.04], [-5.24, 2.31, 21.3], [-4.81, -1.89, 20.29], [-5.81, -4.24, 19.86], [-6.34, 0.3, 19.31]], "largest_force_eV_per_A": 0.028}, "notes_on_the_results": {"warnings": ["The joined cell has rearranged, moving an atom of Ge in TiGe₂ by 1.6 Å, and another search could end elsewhere."]}, "run_times": ["structure search with the learned potential PET-MAD and D3 (89 atoms): 106 s on 16 vCPUs (Intel Xeon).", "r²SCAN+rVV10 relaxation of a slab in our DFT code, 3 runs (35 to 89 atoms): 23 to 137 s each on 16 vCPUs (AMD EPYC).", "r²SCAN+rVV10 single point of a slab in our DFT code, 3 runs (35 to 89 atoms): 38 to 143 s each on 16 vCPUs (AMD EPYC, Intel Xeon)."]}